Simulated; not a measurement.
{"formula": "C6H4O4N2·2H2O", "space_group": "P-1", "property": "spin–orbit splittings at the band edges", "method": {"name": "r²SCAN with spin–orbit coupling", "program": "dft", "known_error": "In our tests on 11 semiconductors with no atom heavier than tellurium, r²SCAN's split-off energies were typically 5% under the measured ones (in Carrier and Wei, arXiv:cond-mat/0403409), while its gaps are usually too narrow, and its spin splittings have had only one test against measurement (Sakano et al., arXiv:1205.3005)."}, "notes": ["The bands, and so the gap, were made self-consistent with spin–orbit coupling, with no atom moved.", "The crystal has an inversion, which with time reversal keeps every level twofold, so no band's spins are split.", "Coordinates of k are in the reciprocal axes of the conventional cell.", "The remaining notes are on the crystal's structure and ground state.", "A measured crystal that otherwise matches it is reported with a distortion to a lower symmetry, which the calculated one lacks.", "In a crystal of molecules, the gap in r²SCAN+rVV10 was typically 35 to 45% narrower than by G₀W₀ in our tests."], "values": {"r²SCAN_gap_without_the_coupling_eV": 2.71, "r²SCAN_gap_with_the_coupling_eV": 2.71, "valence_top_at": "zone-boundary point k = (0.5, −0.5, 0)", "conduction_bottom_at": "zone-boundary point k = (0, 0.5, 0)", "valence_spin_splitting_meV": 0, "valence_spin_splitting_coefficient_α_eV_Å": 0, "conduction_spin_splitting_meV": 0, "conduction_spin_splitting_coefficient_α_eV_Å": 0}, "structure": {"cell": {"a": 6.524, "b": 5.063, "c": 6.767, "alpha": 100.7, "beta": 118.34, "gamma": 98.13}, "sites": [["C", "2i", 0.1072, 0.9846, 0.2191], ["C", "2i", 0.1966, 0.2057, 0.1611], ["C", "2i", 0.2308, 0.9726, 0.4669], ["H", "2i", 0.2229, 0.5166, 0.8902], ["H", "2i", 0.2323, 0.7352, 0.6634], ["H", "2i", 0.3563, 0.3716, 0.2919], ["H", "2i", 0.4461, 0.7737, 0.0572], ["O", "2i", 0.1476, 0.7381, 0.4903], ["O", "2i", 0.311, 0.696, 0.8962], ["O", "2i", 0.3934, 0.1699, 0.6267], ["N", "2i", 0.0887, 0.2196, 0.9419]], "relaxed_in": "r²SCAN+rVV10", "starting_structure": "a measured one from the Crystallography Open Database"}, "ground_state": {"method": "r²SCAN+rVV10", "program": "dft", "energy_above_hull_meV_per_atom": 164, "magnetic_order": "none"}, "notes_on_the_results": {"notes": ["Without the coupling, neither edge is a threefold level that lies clear of the other bands, so no split-off energy is given.", "The remaining notes are on the crystal's structure and ground state.", "Its volume ends 10% smaller than in the measured structure from which it began. The calculation leaves out thermal and zero-point expansion.", "The crystal's relaxation began in space group P-1 with 44 atoms in the primitive cell, and ended within 0.03 Å of a smaller cell in that group."]}, "run_times": {"this_property": ["r²SCAN single point (22 atoms, 60 k-points): 12 s on 4 vCPUs (Intel Xeon).", "r²SCAN single point (22 atoms, 240 k-points): 4 s on 16 vCPUs (AMD EPYC).", "r²SCAN single point with band energies, 2 runs (22 atoms, 60 k-points): 8 s (bands at 37 k-points) and 9 s (bands at 150 k-points) on 16 vCPUs (Intel Xeon).", "r²SCAN+SOC single point with band energies (22 atoms, 60 k-points, with a search for the band edges over many further k-points): 17 s on 16 vCPUs (Intel Xeon).", "Together these used 11 vCPU-minutes."]}}